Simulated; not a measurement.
{"formula": "KSc(C2O4)2·2H2O", "space_group": "P6_222", "property": "electric field gradients and quadrupole couplings", "method": {"name": "r²SCAN+rVV10", "program": "dft", "known_error": "In our tests on 74 crystals, 83 quadrupole couplings of various elements lay typically 10% from the measured ones, and within 25% four times in five, though small ones can be far off."}, "notes": ["The gradients are for atoms at rest. Vzz is the tensor's principal value of largest size. A coupling is the size of eQVzz/h, for the isotope's tabulated quadrupole moment Q (Stone, IAEA, INDC(NDS)-0833, 2021). A site's number counts its element's sites in the structure's order.", "Our tests had no ²H. Where water or a CH₃, NH₃ or NH₄ group turns, a measured coupling is an average, and can be far smaller.", "The remaining notes are on the crystal's structure and ground state.", "The gap in r²SCAN+rVV10 is typically 20 to 30% too narrow, by our tests."], "caution": "Some of these results are doubtful; see the notes after them.", "structure": {"cell": {"a": 8.764, "c": 11.54}, "sites": [["K", "3a", 0, 0, 0], ["Sc", "3c", 0.5, 0, 0], ["H", "12k", 0.0989, 0.3449, 0.1841], ["C", "6j", 0.2084, 0.4168, 0.5], ["C", "6j", 0.3091, 0.6182, 0.5], ["O", "6h", 0.229, 0, 0.5], ["O", "12k", 0.079, 0.3422, 0.5666], ["O", "12k", 0.2417, 0.552, 0.7746]], "relaxed_in": "r²SCAN+rVV10", "starting_structure": "a calculated one from the Materials Project"}, "values": {"sites": {"K": {"Vzz_1e21_V_per_m2": -0.39, "asymmetry": 0.03, "isotope": "39K", "quadrupole_coupling_size_MHz": 0.572, "highest_NQR_line_MHz": 0.286}, "Sc": {"Vzz_1e21_V_per_m2": -2.99, "asymmetry": 0.15, "Vzz_axis": "at right angles to c", "isotope": "45Sc", "quadrupole_coupling_size_MHz": 15.9, "highest_NQR_line_MHz": 3.4}, "H": {"Vzz_1e21_V_per_m2": 3.88, "asymmetry": 0.11, "isotope": "2H", "quadrupole_coupling_size_MHz": 0.268, "highest_NQR_line_MHz": 0.209}, "C1": {"Vzz_1e21_V_per_m2": 3.83, "asymmetry": 0.3}, "C2": {"Vzz_1e21_V_per_m2": 3.67, "asymmetry": 0.29}, "O1": {"Vzz_1e21_V_per_m2": -13.9, "asymmetry": 0.84, "isotope": "17O", "quadrupole_coupling_size_MHz": 8.58, "highest_NQR_line_MHz": 2.33}, "O2": {"Vzz_1e21_V_per_m2": -11.4, "asymmetry": 0.54, "isotope": "17O", "quadrupole_coupling_size_MHz": 7.06, "highest_NQR_line_MHz": 2.01}, "O3": {"Vzz_1e21_V_per_m2": -11.1, "asymmetry": 0.62, "isotope": "17O", "quadrupole_coupling_size_MHz": 6.89, "highest_NQR_line_MHz": 1.94}}}, "ground_state": {"method": "r²SCAN+rVV10", "program": "dft", "energy_above_hull_meV_per_atom": 62, "magnetic_order": "none"}, "notes_on_the_results": {"notes": ["Where the asymmetry is near 1, Vzz's sign and axis say little."]}, "run_times": {"this_property": ["r²SCAN+rVV10 single point with electric field gradients (60 atoms, 100 k-points): 33 s on 16 vCPUs (AMD EPYC)."]}}